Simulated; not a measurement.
{"step": "N2H4* + F* → NH2NH* + HF*", "face": "HfN(100)", "about": "Part of a network of reactions for the thermal atomic layer deposition of HfN on itself. The slab was cut from the crystal at rev-vdW-DF2's lattice (a = 4.529 Å), and is 6.9 Å thick, with its lowest 50% of atoms held and Hf and N outermost. In rev-vdW-DF2 it had the lowest surface energy of 6 endings with the film's own formula, of 6 low-index faces that aren't polar, each in its smallest cell. In rev-vdW-DF2's tests of this slab with Cl, CO and an adatom, a finer k-mesh than the energies' moved an energy of adsorption by up to 0.02 eV (1.1%), a wider cell (where the site was the same) by 0.01 eV (0.6%), and more held layers by 0.07 eV (3.0%), where the percentages are of those energies' mean size. Its low work function can bring the program's warning of density in the vacuum, but 7.5 Å more vacuum moved the energies of NH₃, NH₂ and Br by at most 0.001 eV (0.1% of their binding). Vibrations are taken on a rigid slab, so by the reduced mass the stretch of a bond to one of its N, other than H's, can be a quarter or more too low.", "method": "Plane-wave PAW DFT in our DFT code. rev-vdW-DF2 made the structures and vibrations, from starts that learned potentials proposed, and r²SCAN+rVV10, optB88-vdW and RPBE are single points on those structures. optB88-vdW is close kin to rev-vdW-DF2, so their agreement shows little, and RPBE has no dispersion, so it binds large fragments too weakly. A star marks what is adsorbed. Each fragment is alone in its cell on a clean face, where a film that grows is crowded and rough. Energies are electronic, with no zero-point energy unless they say so. The slab is Hf40N40, with its lowest 40 atoms held, in a cell of 1.03 nm² by 25 Å, with a dipole correction. Its k-mesh is 2×2 shifted for structures and 3×3 for energies, which are extrapolated from a Gaussian smearing of 0.2 eV. Each energy had a search for lower electronic states. rev-vdW-DF2's also tested for a magnet, and the other methods have spin only where it found one. Wavenumbers are with the slab held still, so by the reduced mass the stretch of a bond to one of its atoms is too low, by up to about half where that atom is much the lighter. Reactants and products are each at their lowest found, and apart, from runs that aren't among those timed here. Atoms count as bonded within 1.22 times the sum of their covalent radii plus 0.1 Å, and hollows of different stacking aren't told apart.", "search": "The learned potential PET-MAD began 36 scans and 80 guesses with the bonds half made, and refined the lowest. DFT tried 1 of the lowest paths, and a lower one may exist. Moves between sites and conformers are taken to be faster than the step. One calculator jumped between all these structures, which is the likely cause of any warning on its trajectory's energy.", "known_errors": ["Against 15 barriers of small molecules on Ru, Rh, Ir and NiAl, derived from measurements (three are those of functionals that match molecular beams, one of them RPBE), the mean absolute error was 0.41 eV (46% of the mean size) in rev-vdW-DF2, 0.50 (55%) in r²SCAN+rVV10, 0.35 (39%) in optB88-vdW and 0.16 (18%) in RPBE. On average rev-vdW-DF2 put the 7 from the gas 0.56 eV (77%) too low, the 5 splittings on the surface 0.29 eV (31%) too low and the 3 recombinations 0.28 eV (22%) too high. In rev-vdW-DF2, 29 differences between them of over 0.2 eV (0.87 on average) were 58% off, and 86% had the right sign. So rev-vdW-DF2 missed our pass mark (0.2 eV and 25%, with differences under 50% off and 85% right in sign). RPBE met it. Trends between faces are barely tested. No measured case had a halogen, a precursor or a large ligand, or was on Mo or a silicide.", "A random 162 steps were searched again on PET-MAD alone, about three times as hard and from another seed. In rev-vdW-DF2 its top was over 0.1 eV lower (about 14% of a typical barrier) in 24, and that much higher in 11. Only 10 of the lower ones were converged saddles that lead to the products, and those were at most 0.5 eV lower.", "As a test of the program alone, VASP made r²SCAN+rVV10 single points on the same structures for 1099 steps of smaller fragments without spin. Its barriers differed from our DFT code's by a mean 0.004 eV (0.6% of their mean size), and by at most 0.03."], "outcome": "On the lowest proposed path DFT found no saddle, and its products relaxed straight back to the reactants. The path may rise further, so the barrier is a lower bound for it. The top is no stationary point: DFT relaxed it with its reacting coordinates held where PET-MAD's path was highest, and with springs on any other bond within the adsorbate that was about to part.", "in_rev-vdW-DF2": {"apart": {"N2H4*": "N to 1 Hf (×2)", "F*": "F to 1 Hf", "NH2NH*": "N to 1 Hf (×2)"}, "along_the_path": {"before": {"eV_against_the_top_on_the_structures_mesh": -1.81, "parting_N1–H3_Å": 1.04, "forming_H3–F7_Å": 1.81, "bonded": "N to 1 Hf (×2); F to 1 Hf"}, "top": {"eV_against_the_top_on_the_structures_mesh": 0.0, "parting_N1–H3_Å": 2.62, "forming_H3–F7_Å": 0.94, "bonded": "N to 1 Hf (×2); F to 1 Hf"}}, "at_the_top": {"bonds_to_the_slab_Å": {"N1–Hf(s)": [2.2], "N4–Hf(s)": [2.45], "F7–Hf(s)": [2.42]}, "own_bonds_Å": {"N1–H2": 1.02, "N1–N4": 1.47, "N4–H5": 1.03, "N4–H6": 1.03, "H3–F7": 0.94}, "bader_charge_e": -0.74, "bader_charges_e": {"N1": -0.88, "H2": 0.3, "H3": 0.71, "N4": -0.75, "H5": 0.32, "H6": 0.33, "F7": -0.77}, "work_function_eV": {"clean": 2.87, "with_it": 2.47}, "d_band_centre_of_the_bonded_atoms_when_clean_eV": 1.44, "largest_move_of_a_slab_atom_Å": 0.19, "wavenumbers_cm-1": "305i 167i 101 127 178 186 238 323 344 429 451 536 886 1106 1193 1348 1552 3218 3309 3343 3739", "structure_Å": "N1 0.00 0.00 2.12; H2 0.61 -0.22 2.91; H3 -2.13 -1.43 2.65; N4 -0.33 1.43 2.19; H5 0.52 1.96 2.46; H6 -1.02 1.59 2.94; F7 -2.92 -1.81 2.30; Hf(s) 0.20 -0.72 0.05; Hf(s) -0.81 2.29 -0.05; Hf(s) -2.86 -1.75 -0.12"}}, "notes": ["HF* has no energy, as it relaxed to F* + H*."], "doubts": ["Some of these results are doubtful; see the notes after them."], "notes_on_the_results": {"doubts": ["No minimum was found for HF on this face, so the barrier leaves out the products. With HF as a gas they lie 2.08 eV above the reactants in rev-vdW-DF2, and 0.63 eV above this top, so freeing it takes at least that much more.", "The minimum just before the top, with the reactants side by side, lies 0.34 eV below them apart, so the barrier from there is that much higher."]}, "run_times": ["a search for a fragment's poses with the learned potential PET-MAD (86 atoms): 114 s on 16 vCPUs (Intel Xeon).", "a search for a step's saddles with the learned potential PET-MAD (87 atoms): 786 s on 16 vCPUs (AMD EPYC).", "rev-vdW-DF2 search for a saddle and its ends in our DFT code, with the learned potential PET-MAD choosing the steps (87 atoms): 763 s on 16 vCPUs (Intel Xeon).", "rev-vdW-DF2 relaxation of a slab in our DFT code (80 atoms): 41 s on 16 vCPUs (AMD EPYC).", "rev-vdW-DF2 single point on a slab in our DFT code, with a search for lower electronic states, 3 runs (80 to 87 atoms): 50 to 1,235 s each on 16 vCPUs (AMD EPYC, Intel Xeon).", "r²SCAN+rVV10 single point on a slab in our DFT code, with a search for lower electronic states, 2 runs (80 to 87 atoms): 185 to 241 s each on 16 vCPUs (AMD EPYC).", "optB88-vdW single point on a slab in our DFT code, with a search for lower electronic states, 2 runs (80 to 87 atoms): 68 to 311 s each on 16 vCPUs (AMD EPYC, Intel Xeon).", "RPBE single point on a slab in our DFT code, with a search for lower electronic states, 2 runs (80 to 87 atoms): 60 to 165 s each on 16 vCPUs (AMD EPYC, Intel Xeon).", "rev-vdW-DF2 force constants of an adsorbate by finite differences in our DFT code, 2 runs (87 atoms): 470 to 1,699 s each on 16 vCPUs (Intel Xeon)."]}